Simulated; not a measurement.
{"formula": "Cs3Pu2Cl9", "space_group": "R-3c", "property": "Bader charges", "method": {"name": "r²SCAN+U (U = 1 eV on Pu), with Bader's analysis of the density", "program": "our DFT code", "known_error": "In our tests on over 100 crystals, our DFT code's and VASP's mean charges of an element differed by 0.01 e in the median, and by about 0.3 e at most, in perchlorates, where our DFT code's match a calculation with all the electrons."}, "notes": ["A Bader charge is not an oxidation state: in a salt it's usually smaller, and in an alloy it also counts how the atoms share the space.", "Our own script averages the atoms' charges, and gives any maximum of the density on a bond between two like atoms of a non-metal or metalloid to those atoms.", "The values leave out spin–orbit coupling.", "The remaining notes are on the crystal's structure and ground state.", "With spin–orbit coupling a gap in r²SCAN+U is usually too narrow, so it needn't be nearer the real one than the gap without.", "r²SCAN+U can choose the wrong magnetic order, or give one to a crystal that really has none."], "caution": "The crystal's structure or ground state is in some doubt; see the notes after the results.", "structure": {"cell": {"a": 13.335, "c": 18.53}, "sites": [["Cs", "18e", 0.337, 0, 0.25], ["Pu", "12c", 0, 0, 0.1453], ["Cl", "18e", 0.8459, 0, 0.25], ["Cl", "36f", 0.0088, 0.1831, 0.4166]], "relaxed_in": "r²SCAN+U (U = 1 eV on Pu)", "starting_structure": "a calculated one from the Alexandria database"}, "values": {"mean_charges_e": {"Cs": 0.89, "Pu": 2.02, "Cl": -0.75}, "mean_basin_volumes_Å3": {"Cs": 40.0, "Pu": 20.7, "Cl": 34.8}}, "ground_state": {"method": "r²SCAN+U", "program": "our DFT code", "energy_above_hull_meV_per_atom": 7, "magnetic_order": "ferromagnetic", "kind_of_order_is_decided_in_this_method": false}, "notes_on_the_results": {"notes": ["The remaining notes are on the crystal's structure and ground state.", "The ground state's moments on plutonium are the spins alone, without the orbital moments that spin–orbit coupling brings. The real moments on plutonium, and their order, may be quite different, or they may vanish.", "The magnetic order is undecided, since the lowest states are too close to rank with confidence.", "An order of the f orbitals shifts atoms by up to 0.06 Å, which is averaged out in the structure that is given."]}, "run_times": {"this_property": ["Our DFT code, r²SCAN+U single point with Bader charges (28 atoms, 48 k-points, spin-polarised): 2.6 min on 16 vCPUs (Intel Xeon)."]}}